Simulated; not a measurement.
{"material": "Yb on ZnSe(110)", "family": "semiconductors under one contact", "design": {"semiconductor": "ZnSe", "face": "(110)", "contact": "Yb"}, "name": "Yb on ZnSe(110)", "semiconductor": "ZnSe", "semiconductor_face": "(110)", "contact": "Yb", "contact_structure": "fcc", "contact_space_group": "Fm-3m", "spin": "none, so any magnetic order is left out", "terminating_element": null, "segregated_element": null, "method": "Periodic cells of alternating semiconductor and contact, each with two interfaces and its own orientation of the contact, which takes the strain. The learned potential PET-MAD chose each cell's endings and arrangement. The DFT code then relaxed all but the semiconductor's middle in r²SCAN (PAW, 480 eV). A barrier joins r²SCAN's Fermi level to the bulk's HSE06 band edges through the electrostatic potential in that middle, with spin–orbit coupling in the valence edge. It and the interface energy are means of the cell's two interfaces. The interface energy is against the bulk semiconductor and the strained contact, whose strain energy is the learned potential's, at the chemical potentials given, which are in the middle of any range that is left free, and against the pure element for any added atoms. That with no reservoir has each cell at the potentials that favour it least, of those that the two crystals allow. A relaxation has settled once its forces are under 0.12 eV/Å and the next step promises under 0.03 eV, or once they are under 0.35 eV/Å and two steps have gained under 0.03 eV.", "check_against_measurements": {"summary": "The calculated electron barriers were compared with 84 published values, for cleanly laid metals and a few silicides on 16 semiconductors, and their difference between two semiconductors under one contact was 0.42 eV off (root mean square), or 0.38 eV without two partly finished cases. Diamond, SiC, GaN and ZnO were then set aside, as their barriers had been 0.6 to 1.2 eV off in separate checks of changing the contact, and on the other eleven it was 0.30 eV off, against 0.58 eV for predicting none, with barriers that were 0.16 eV too low on average, and nearly 0.4 eV on ZnS, ZnTe and CdTe. The difference between two contacts on one III–V crystal was worse than predicting none, and so was that between two nitrides or other such compounds on Si or Ge. On Ge, counting a later comparison, six of the seven contacts that were calculated under 0.35 eV measure 0.49 to 0.60. The ordered alloys, InAs, GaSb, AlSb, AlP, BP, BAs, BeTe, CdSe, the polar faces of CdS, compound contacts on any of these but Si and Ge, hole barriers, interface energies and the effect of changing the face are unchecked.", "properties": {"electron barrier": {"bar": "missed, with an error in a change of 0.42 eV, against a bar of 0.40 and 1.50 for predicting no change, once two partly finished cases are counted", "least_change_taken_as_resolved": "0.45 eV"}}, "failed": {"a barrier's change between two contacts on one III–V crystal": "an error in a change of 0.22 eV, against a bar of 0.40 and 0.17 for predicting no change", "a barrier's change between two nitrides or other such compounds on Si or Ge": "an error in a change of 0.36 eV, against a bar of 0.40 and 0.26 for predicting no change"}}, "electron_barrier_eV": 0.3, "hole_barrier_eV": 1.99, "hse06_band_gap_eV": 2.29, "values_are": "means over the cells", "cells_without_a_result": 0, "barrier_standard_error_eV": 0.3, "barrier_standard_error_is": "from the difference between a cell's two interfaces", "chemical_potentials_against_the_elements_eV": {"Zn": -0.85, "Se": -0.85, "Yb": 0.0}, "cells": [{"contact_face": "(110)", "contact_strains_percent": [-5.6, -5.6], "area_angstrom2": 68.1, "formula": "Se41Yb26Zn33", "electron_barrier_eV": 0.3, "hole_barrier_eV": 1.99, "rough_electron_barriers_at_the_semiconductors_upper_and_lower_faces_from_the_field_in_its_middle_eV": [0.0, 0.61], "depth_of_the_deepest_atom_whose_bonding_differs_from_the_bulks_angstrom": 4.4, "k_mesh": [4, 4, 1], "largest_force_eV_per_angstrom": 0.095, "relaxation_settled": true, "thickest_mixed_layer_angstrom": 5.8, "contact_atoms": 26, "contact_atoms_over_3.6_angstrom_from_the_semiconductors": 0, "structure_from_the_learned_potential": {"lattice_angstrom": [[4.007, 5.667, 0.0], [-8.015, 5.667, 0.0], [-0.127, 3.894, 39.05]], "species": ["Se", "Se", "Se", "Yb", "Yb", "Yb", "Se", "Se", "Yb", "Yb", "Zn", "Zn", "Yb", "Yb", "Zn", "Se", "Yb", "Se", "Zn", "Zn", "Zn", "Zn", "Se", "Se", "Se", "Se", "Se", "Se", "Zn", "Zn", "Zn", "Se", "Se", "Se", "Zn", "Zn", "Zn", "Se", "Se", "Se", "Zn", "Zn", "Zn", "Se", "Se", "Se", "Zn", "Zn", "Zn", "Se", "Se", "Se", "Zn", "Zn", "Zn", "Se", "Se", "Se", "Zn", "Zn", "Zn", "Se", "Se", "Se", "Zn", "Zn", "Zn", "Zn", "Se", "Se", "Zn", "Se", "Zn", "Yb", "Zn", "Zn", "Yb", "Se", "Yb", "Se", "Se", "Yb", "Yb", "Yb", "Se", "Se", "Se", "Se", "Yb", "Yb", "Yb", "Yb", "Yb", "Yb", "Yb", "Yb", "Yb", "Yb", "Yb", "Yb"], "cartesian_positions_angstrom": [[-1.768, 4.587, -17.079], [-5.648, 6.124, -16.326], [-0.799, 7.951, -15.207], [0.69, 5.358, -15.621], [-3.476, 10.02, -14.822], [-3.152, 4.72, -14.43], [2.065, 4.73, -13.056], [-0.842, 2.66, -13.987], [-5.838, 7.386, -13.418], [0.701, 7.328, -12.525], [-2.721, 7.575, -12.894], [-5.479, 4.148, -12.474], [-4.026, 10.664, -10.771], [-0.177, 3.626, -11.175], [-1.694, 8.18, -10.672], [-6.1, 7.355, -10.342], [-3.645, 5.718, -10.506], [1.989, 7.168, -9.952], [-0.488, 6.408, -9.498], [-1.961, 8.318, -8.168], [-2.047, 2.916, -7.911], [-5.951, 8.486, -8.031], [-0.003, 4.31, -8.105], [-3.946, 9.85, -7.985], [-4.044, 4.289, -7.985], [-2.004, 7.084, -6.011], [-6.011, 7.084, -6.011], [-2.004, 1.417, -6.011], [-4.007, 5.667, -6.011], [-8.014, 5.667, -6.011], [0.0, 5.667, -6.011], [-4.007, 4.25, -4.007], [-4.007, 9.918, -4.007], [0.0, 4.25, -4.007], [-2.004, 8.501, -4.007], [-6.011, 8.501, -4.007], [-2.004, 2.834, -4.007], [-2.004, 7.084, -2.004], [-6.011, 7.084, -2.004], [-2.004, 1.417, -2.004], [-4.007, 5.667, -2.004], [-8.014, 5.667, -2.004], [0.0, 5.667, -2.004], [-4.007, 4.25, 0.0], [-4.007, 9.918, 0.0], [0.0, 4.25, 0.0], [-2.004, 8.501, 0.0], [-6.011, 8.501, 0.0], [-2.004, 2.834, 0.0], [-2.004, 7.084, 2.004], [-6.011, 7.084, 2.004], [-2.004, 1.417, 2.004], [-4.007, 5.667, 2.004], [-8.014, 5.667, 2.004], [0.0, 5.667, 2.004], [-4.007, 4.25, 4.007], [-4.007, 9.918, 4.007], [0.0, 4.25, 4.007], [-2.004, 8.501, 4.007], [-6.011, 8.501, 4.007], [-2.004, 2.834, 4.007], [-2.004, 7.084, 6.011], [-6.011, 7.084, 6.011], [-2.004, 1.417, 6.011], [-4.007, 5.667, 6.011], [-8.014, 5.667, 6.011], [0.0, 5.667, 6.011], [1.978, 3.1, 7.662], [-3.927, 9.885, 8.135], [-4.029, 4.486, 8.108], [-1.821, 8.388, 8.016], [-0.011, 4.319, 8.219], [-2.18, 2.66, 8.189], [2.215, 5.745, 9.806], [0.2, 7.947, 10.014], [-2.035, 7.001, 10.0], [-5.673, 4.695, 10.588], [0.676, 1.375, 10.998], [-1.193, 3.672, 11.154], [-3.168, 5.893, 11.858], [1.277, 4.921, 12.538], [-4.955, 8.231, 12.305], [-0.536, 7.293, 12.895], [3.776, 6.199, 13.743], [-6.458, 3.868, 13.404], [-2.031, 2.876, 14.026], [-5.77, 7.422, 15.01], [-1.378, 6.509, 15.606], [1.3, 7.599, 16.781], [-3.36, 8.765, 16.254], [0.427, 4.117, 15.327], [-3.945, 5.085, 14.741], [-5.981, 10.264, 19.122], [-1.835, 5.623, 18.372], [-6.779, 6.678, 17.789], [-4.966, 3.69, 19.314], [-4.339, 7.3, 20.958], [-1.239, 2.522, 20.376], [-3.227, 11.105, 21.858], [-0.395, 5.842, 22.134]]}, "structure_relaxed_in_r2scan": {"lattice_angstrom": [[4.007, 5.667, 0.0], [-8.015, 5.667, 0.0], [-0.261, 3.443, 37.524]], "species": ["Se", "Se", "Se", "Yb", "Yb", "Yb", "Se", "Se", "Yb", "Yb", "Zn", "Zn", "Yb", "Yb", "Zn", "Se", "Yb", "Se", "Zn", "Zn", "Zn", "Zn", "Se", "Se", "Se", "Se", "Se", "Se", "Zn", "Zn", "Zn", "Se", "Se", "Se", "Zn", "Zn", "Zn", "Se", "Se", "Se", "Zn", "Zn", "Zn", "Se", "Se", "Se", "Zn", "Zn", "Zn", "Se", "Se", "Se", "Zn", "Zn", "Zn", "Se", "Se", "Se", "Zn", "Zn", "Zn", "Se", "Se", "Se", "Zn", "Zn", "Zn", "Zn", "Se", "Se", "Zn", "Se", "Zn", "Yb", "Zn", "Zn", "Yb", "Se", "Yb", "Se", "Se", "Yb", "Yb", "Yb", "Se", "Se", "Se", "Se", "Yb", "Yb", "Yb", "Yb", "Yb", "Yb", "Yb", "Yb", "Yb", "Yb", "Yb", "Yb"], "cartesian_positions_angstrom": [[-1.531, 4.937, -16.214], [-5.85, 6.125, -16.174], [-0.624, 8.428, -14.584], [1.157, 6.403, -15.642], [-3.884, 10.535, -14.35], [-2.576, 4.644, -13.621], [1.653, 4.538, -12.906], [-0.781, 2.05, -13.698], [-5.71, 7.357, -13.203], [0.659, 7.135, -12.258], [-2.862, 7.791, -12.978], [-5.411, 4.365, -12.405], [-4.021, 10.676, -10.691], [-0.199, 3.375, -10.923], [-1.73, 8.193, -10.746], [-6.098, 7.269, -10.242], [-3.632, 5.827, -10.395], [2.027, 7.02, -9.861], [-0.645, 6.241, -9.698], [-1.982, 8.25, -8.244], [-2.084, 2.897, -7.935], [-5.969, 8.505, -8.022], [-0.029, 4.285, -8.071], [-3.949, 9.841, -7.983], [-4.054, 4.285, -8.022], [-2.004, 7.084, -6.011], [-6.011, 7.084, -6.011], [-2.004, 1.417, -6.011], [-4.007, 5.667, -6.011], [-8.014, 5.667, -6.011], [0.0, 5.667, -6.011], [-4.007, 4.25, -4.007], [-4.007, 9.918, -4.007], [0.0, 4.25, -4.007], [-2.004, 8.501, -4.007], [-6.011, 8.501, -4.007], [-2.004, 2.834, -4.007], [-2.004, 7.084, -2.004], [-6.011, 7.084, -2.004], [-2.004, 1.417, -2.004], [-4.007, 5.667, -2.004], [-8.014, 5.667, -2.004], [0.0, 5.667, -2.004], [-4.007, 4.25, 0.0], [-4.007, 9.918, 0.0], [0.0, 4.25, 0.0], [-2.004, 8.501, 0.0], [-6.011, 8.501, 0.0], [-2.004, 2.834, 0.0], [-2.004, 7.084, 2.004], [-6.011, 7.084, 2.004], [-2.004, 1.417, 2.004], [-4.007, 5.667, 2.004], [-8.014, 5.667, 2.004], [0.0, 5.667, 2.004], [-4.007, 4.25, 4.007], [-4.007, 9.918, 4.007], [0.0, 4.25, 4.007], [-2.004, 8.501, 4.007], [-6.011, 8.501, 4.007], [-2.004, 2.834, 4.007], [-2.004, 7.084, 6.011], [-6.011, 7.084, 6.011], [-2.004, 1.417, 6.011], [-4.007, 5.667, 6.011], [-8.014, 5.667, 6.011], [0.0, 5.667, 6.011], [1.931, 3.144, 7.626], [-4.019, 9.952, 8.102], [-4.094, 4.401, 8.089], [-1.966, 8.368, 8.084], [-0.007, 4.378, 8.237], [-2.124, 2.718, 8.212], [2.233, 5.778, 9.815], [0.385, 7.997, 10.162], [-1.891, 7.141, 10.136], [-5.586, 4.708, 10.551], [0.686, 1.302, 11.013], [-1.085, 3.727, 11.128], [-3.138, 5.863, 11.82], [1.352, 4.874, 12.46], [-4.908, 8.19, 12.174], [-0.502, 7.219, 12.856], [3.805, 6.104, 13.66], [-6.418, 3.808, 13.245], [-1.986, 2.797, 13.869], [-5.699, 7.416, 14.752], [-1.312, 6.406, 15.436], [1.294, 7.529, 16.512], [-3.274, 8.606, 15.966], [0.386, 3.993, 15.185], [-3.89, 5.021, 14.539], [-5.648, 10.359, 18.484], [-1.924, 5.556, 18.073], [-6.54, 6.484, 17.3], [-4.94, 3.642, 18.79], [-4.394, 7.378, 20.254], [-0.611, 2.635, 19.578], [-3.328, 10.884, 21.463], [0.167, 6.229, 21.228]]}}], "run_times": ["structure search with the learned potential PET-MAD, 3 runs (100 to 196 atoms): 541 to 935 s each on 16 vCPUs (AMD EPYC).", "r²SCAN relaxation (100 atoms): 2,784 s on 16 vCPUs (AMD EPYC).", "r²SCAN single point (100 atoms): 2,008 s on 16 vCPUs (Intel Xeon)."]}